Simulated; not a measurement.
{"formula": "Ca2CrN3", "space_group": "P-1", "property": "Seebeck coefficient against doping and temperature", "of": {"carriers": "holes"}, "method": {"name": "Boltzmann equation at a constant relaxation time, on r²SCAN's bands with spin–orbit coupling", "program": "The DFT code and BoltzTraP2 26.3.1"}, "notes": ["BoltzTraP2 interpolated the bands from 409 k-points that symmetry leaves distinct, and misses further points near the edges by about 1 meV.", "Each mass is that of one parabolic band with as many holes and the same conductivity or Seebeck coefficient. Those are of the holes alone, and count the undoped crystal's own among them.", "The values without an axis are for grains of all orientations side by side. In so low a symmetry the axes are the conductivity's principal ones, which are found anew at each doping and temperature.", "While one sign of carrier conducts, the coefficient depends on how the relaxation time changes with energy, and not on its length. The second set of values has scattering in proportion to the density of states, which in doped crystals missed measurements by more, nearly always falling short, and sometimes had the wrong sign.", "The highest power factor is sought among the dopings of 10¹⁷ to 10²¹ per cm³ that give the coefficient the carriers' own sign, and leave the Fermi level within 0.5 eV of the gap.", "Doping only moves the Fermi level in the static crystal's bands, which is crude at 10²¹ per cm³. Phonon drag and polarons are left out, and whether the crystal can be so doped or so heated isn't calculated."], "caution": "Some of these results are doubtful; see the notes after them.", "values": {"net_doping_per_cm3": [1e+18, 1e+19, 1e+20, 1e+21], "seebeck_coefficient_microvolt_per_K": {"300 K": [687, 489, 297, 132], "600 K": [761, 568, 370, 174], "900 K": [-161, 482, 390, 189]}, "seebeck_coefficient_with_scattering_by_density_of_states_microvolt_per_K": {"300 K": [587, 390, 199, 61], "600 K": [692, 503, 307, 125], "900 K": [-354, 362, 349, 157]}, "seebeck_coefficient_by_axis_microvolt_per_K": {"best conducting": {"300 K": [693, 495, 302, 132], "600 K": [764, 568, 370, 173], "900 K": [-362, 535, 390, 189]}, "second": {"300 K": [688, 492, 304, 144], "600 K": [766, 577, 379, 182], "900 K": [68, 400, 394, 194]}, "third": {"300 K": [672, 474, 278, 117], "600 K": [748, 556, 359, 166], "900 K": [-59, 473, 382, 183]}}, "conductivity_over_relaxation_time_1e18_per_ohm_m_s": {"300 K": [0.0095, 0.095, 0.92, 7.4], "600 K": [0.0061, 0.061, 0.6, 5.3], "900 K": [0.026, 0.048, 0.43, 3.9]}, "conductivity_over_relaxation_time_by_axis_1e18_per_ohm_m_s": {"best conducting": {"300 K": [0.015, 0.15, 1.4, 12], "600 K": [0.0095, 0.095, 0.94, 8.3], "900 K": [0.037, 0.073, 0.67, 6.1]}, "second": {"300 K": [0.0071, 0.07, 0.68, 5.8], "600 K": [0.0049, 0.049, 0.48, 4.4], "900 K": [0.026, 0.043, 0.36, 3.3]}, "third": {"300 K": [0.0069, 0.069, 0.65, 4.5], "600 K": [0.0039, 0.038, 0.38, 3.2], "900 K": [0.014, 0.029, 0.26, 2.3]}}, "undoped_seebeck_coefficient_microvolt_per_K": {"600 K": -377, "900 K": -317}, "undoped_seebeck_coefficient_with_scattering_by_density_of_states_microvolt_per_K": {"600 K": -603, "900 K": -452}, "undoped_seebeck_coefficient_by_axis_microvolt_per_K": {"best conducting": {"600 K": -635, "900 K": -485}, "second": {"600 K": -107, "900 K": -107}, "third": {"600 K": -133, "900 K": -195}}, "undoped_conductivity_over_relaxation_time_1e18_per_ohm_m_s": {"600 K": 0.00067, "900 K": 0.028}, "undoped_conductivity_over_relaxation_time_by_axis_1e18_per_ohm_m_s": {"best conducting": {"600 K": 0.001, "900 K": 0.043}, "second": {"600 K": 0.00064, "900 K": 0.026}, "third": {"600 K": 0.00037, "900 K": 0.015}}, "undoped_carriers_of_each_sign_per_cm3": {"600 K": 3.4e+16, "900 K": 1.8e+18}, "fermi_level_below_the_valence_band_top_eV": {"300 K": [-0.14, -0.08, -0.02, 0.06], "600 K": [-0.35, -0.23, -0.11, 0.02], "900 K": [-0.51, -0.4, -0.22, -0.03]}, "conductivity_mass_in_electron_masses": {"300 K": [3.0, 3.0, 3.1, 3.8], "600 K": [4.6, 4.7, 4.7, 5.3], "900 K": [6.5, 6.5, 6.5, 7.2]}, "seebeck_mass_in_electron_masses": {"300 K": [4.5, 4.5, 4.6, 5.1], "600 K": [4.1, 4.1, 4.1, 3.8], "900 K": [3.3, 3.3, 3.2, 2.9]}, "highest_power_factor_over_relaxation_time_1e10_W_per_m_K2_s": {"300 K": 13, "600 K": 16, "900 K": 14}, "doping_at_that_power_factor_per_cm3": {"300 K": 7e+20, "600 K": 8e+20, "900 K": 9e+20}, "seebeck_coefficient_at_that_power_factor_microvolt_per_K": {"300 K": 155, "600 K": 191, "900 K": 200}, "gap_of_these_bands_eV": 1.01}, "structure": {"cell": {"a": 5.528, "b": 5.698, "c": 6.299, "alpha": 72.66, "beta": 67.87, "gamma": 63.8}, "sites": [["Ca", "2i", 0.0882, 0.186, 0.1749], ["Ca", "2i", 0.3435, 0.5523, 0.3011], ["Cr", "2i", 0.3546, 0.0592, 0.6885], ["N", "2i", 0.1083, 0.3659, 0.7455], ["N", "2i", 0.3094, 0.9001, 0.4921], ["N", "2i", 0.406, 0.8289, 0.9248]], "relaxed_in": "r²SCAN", "starting_structure": "a measured one from the Crystallography Open Database"}, "ground_state": {"method": "r²SCAN", "program": "dft", "energy_above_hull_meV_per_atom": 0, "magnetic_order": "none"}, "notes_on_the_results": {"notes": ["The undoped crystal's own electrons and holes change the coefficient by 10 μV/K or more up to 10¹⁹ per cm³ at 900 K, and the second set's often at heavier doping and lower temperature too. Those values, of which some even have their sign reversed, hang on the gap, and on giving electrons and holes the same relaxation time. r²SCAN usually makes a gap too narrow. HSE06 gives these bands a gap of 2.04 eV.", "The bands have a gap of 1.01 eV, against a gap of 1.02 eV without spin–orbit coupling.", "Within 0.3 eV of their top, the valence bands have maxima at a point near k = (0.14, 0.42, −0.1) (2 valleys). Here k is in the reciprocal axes of the conventional cell. Valleys with a barrier of under 15 meV between them count as one.", "The undoped values hang on the gap, and the coefficient above all on the assumption that electrons and holes have the same relaxation time. At 600 K they hold only for a perfect crystal, since a real one's defects can outnumber so few carriers. At 300 K the gap is too wide for the sums to give them.", "The remaining notes are on the crystal's structure and ground state.", "At its size, the gap in r²SCAN is typically 20 to 40% too narrow, by our tests, and can be under half the real one."], "on_the_method": {"known_error": "In our only tests with gaps over 1 eV in r²SCAN, on three oxides and TiCoSb, whose gaps reach 2.2 eV, it fell short of all 14 measured coefficients, typically by a third."}}, "run_times": {"this_property": ["r²SCAN+SOC single point with band energies, 2 runs (12 atoms, 60 k-points): 26 s (bands at 141 k-points) and 67 s (bands at 308 k-points) on 16 vCPUs (AMD EPYC).", "BoltzTraP2, band interpolation and Boltzmann transport (12 atoms, 7 bands, 409 irreducible k-points): 4 s on 4 vCPUs (Intel Xeon).", "BoltzTraP2, band interpolation and search for valleys (12 atoms, 7 bands, 409 irreducible k-points): 2 s on 4 vCPUs (Intel Xeon).", "Together these used 25 vCPU-minutes."]}}